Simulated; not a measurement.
{"formula": "K8O3Br2", "space_group": "C2/m", "property": "refractive index and optical absorption", "method": {"name": "r²SCAN+rVV10 by independent particles, moved to HSE06's gap, without excitons, local fields, phonons or spin–orbit coupling", "program": "dft", "known_error": "In our tests on 54 crystals with direct gaps over 1.2 eV, it missed the refractive index measured below the gap by 3% on average, while Abbe numbers were about a quarter too high, and absorption near the edge was often only half the measured."}, "notes": ["The onsets share the error of HSE06's gap. In our tests on 150 semiconductors to which it gave 1 to 4 eV, HSE06 missed the measured gap by 0.3 eV on average, and was up to about 1 eV too narrow in ionic ones.", "The remaining notes are on the crystal's structure and ground state.", "The gap in r²SCAN+rVV10 is typically 20 to 30% too narrow, by our tests."], "values": {"refractive_index_at_long_wavelengths": 1.61, "electronic_permittivity": 2.6, "refractive_index_at_589_nm": 1.73, "refractive_index_at_589_nm_by_polarisation": {"at 49° from a": 1.71, "along b": 1.73, "at 30° from c": 1.73}, "birefringence_at_long_wavelengths": 0.02, "birefringence_at_589_nm": 0.02, "abbe_number": null, "onset_of_direct_absorption_at_1_per_μm_eV": 2.27, "onset_above_band_gap_eV": 0.19, "onset_of_direct_absorption_at_10_per_μm_eV": 3.61, "direct_absorption_at_589_nm_per_μm": 0, "efficiency_of_an_ideal_solar_cell_0.5_μm_thick_by_direct_absorption_percent": 15.6}, "structure": {"cell": {"a": 15.345, "b": 8.126, "c": 6.88, "beta": 109.58}, "sites": [["K", "4i", 0.0879, 0, 0.4009], ["K", "4i", 0.3945, 0, 0.5144], ["K", "8j", 0.0946, 0.2132, 0.8826], ["O", "2a", 0, 0, 0], ["O", "4h", 0, 0.2585, 0.5], ["Br", "4i", 0.2747, 0, 0.8353]], "relaxed_in": "r²SCAN+rVV10", "starting_structure": "a calculated one from the Alexandria database"}, "ground_state": {"method": "r²SCAN+rVV10", "program": "dft", "energy_above_hull_meV_per_atom": 53, "magnetic_order": "none"}, "notes_on_the_results": {"notes": ["Every transition is moved up by 0.90 eV, which makes the least direct gap 2.12 eV, as in HSE06. The band gap in HSE06 is 2.09 eV, and without phonons nothing is absorbed between the two.", "The transition across r²SCAN+rVV10's least direct gap, at Γ, is weak: its Kane energy 2|p|²/m is 0.03 eV, as a mean over polarisations. That is summed over the 2 transitions within about 0.03 eV of the lowest. No transition at that point up to 3.0 eV higher has a mean Kane energy of 1 eV.", "Some polarisation reaches 1 per μm at 2.23 eV, and at 2.62 eV all of them do, a spread of 0.39 eV. The first polarisation lies at 4° from c and the last nearly perpendicular to the bc plane, 79° apart.", "Up to 9 eV, the mean ε₂, smoothed by 0.1 eV, has peaks of 0.98 at 4.1 eV, 1.4 at 6.3 eV and 1.5 at 7.6 eV.", "The mean index rises by 0.0858 from 656 to 486 nm, for an Abbe number of 8.5, which doesn't count, since the crystal absorbs at or near those wavelengths.", "Sunlight (AM1.5G) offers 12.8 mA/cm² above the band gap of 2.09 eV, of which a film 500 nm thick on a mirror, with no reflection at its front, absorbs 9.6. With only the radiative loss of a perfect absorber with that gap, a film's efficiency would be 15.6%."]}, "run_times": {"this_property": ["HSE06 single point with band energies (13 atoms, 48 k-points, bands at 3 k-points): 55 s on 32 vCPUs (Intel Xeon).", "r²SCAN+rVV10 single point with independent-particle optics (13 atoms, 48 k-points, 24-point k-mesh for the optics, 123 bands, k·p interpolation between the k-points): 77 s on 4 vCPUs (Intel Xeon).", "r²SCAN+rVV10 single point with independent-particle optics (13 atoms, 48 k-points, 1 k-point for the optics, 22 empty bands): 72 s on 4 vCPUs (Intel Xeon).", "Together these used 39 vCPU-minutes."]}}